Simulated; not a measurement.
{"formula": "Sc2FeRh5B2", "space_group": "P4/mbm", "property": "surface energy and work function", "of": {"face": "(1 1 0)", "termination": "half a plane of Fe, with ScRh2 at 0.96 Å beneath it as cut"}, "method": {"name": "r²SCAN on a slab", "program": "dft", "known_error": "In our r²SCAN tests on four faces of Fe and Ni, work functions were 0.25 to 1.0 eV too low, and Fe's mean surface energy matched measurement; other magnets' are untested."}, "notes": ["The slab was started in the crystal's magnetic order, and no other was tried at the face.", "The surface stress is rough: in our test on one face of a metal, it went from 0.8 to 1.9 N/m with the mesh and the thickness.", "The moments are sizes, for each element's outermost atoms, however deep those lie. Each is within a sphere whose radius is about 0.4 of its atom's shortest bond, so a change in that bond at the face changes the value by that alone.", "The cut leaves half of one plane on each side, and a face that ends in a whole plane can have very different values.", "The cut breaks 20.0 Fe–Rh (2.60 Å), 20.0 Sc–Rh (2.83 Å), 10.0 Rh–Rh (2.97 Å) and 5.0 Sc–B (2.63 Å) bonds per nm², for the two new faces together.", "The slab is bare and stoichiometric. A learned potential (PET-OMat) chose its cut and starting positions, from which r²SCAN relaxed it. A reconstruction may have been missed, and no other thickness was tried.", "The remaining notes are on the crystal's structure and ground state.", "r²SCAN can give a metal moments that are too large, or that the real one lacks, and can choose the wrong order."], "structure": {"cell": {"a": 9.262, "c": 3.053}, "sites": [["Sc", "4g", 0.1749, 0.6749, 0], ["Fe", "2a", 0, 0, 0], ["Rh", "2c", 0, 0.5, 0.5], ["Rh", "8j", 0.0706, 0.2156, 0.5], ["B", "4g", 0.3756, 0.8756, 0]], "relaxed_in": "r²SCAN", "starting_structure": "a measured one from the Crystallography Open Database", "slab": {"atoms": 40, "thickness_A": 13.1, "surface_cell": {"a": 3.05, "b": 13.1, "gamma": 90.0}}}, "values": {"surface_energy_J_per_m2": 2.33, "work_function_eV": 4.05, "tensile_surface_stress_averaged_over_directions_N_per_m": 2.3, "outer_atoms_move_out_from_slab_middle_A": {"Fe": -0.12}, "moment_within_spheres_of_topmost_atoms_μB": {"Fe": 3.43, "Rh": 0.18}, "their_moment_within_spheres_in_the_crystal_μB": {"Fe": 3.47, "Rh": 0.35}}, "ground_state": {"method": "r²SCAN", "program": "dft", "energy_above_hull_meV_per_atom": 0, "magnetic_order": "ferromagnetic"}, "notes_on_the_results": {"notes": ["Another cut of this face gives 2.37 J/m², as the mean of its two sides."]}, "run_times": {"this_property": ["The learned potential PET-OMat, first guess at the structure, which DFT may not use (20 atoms): 12 s on 4 vCPUs (AMD EPYC).", "The learned potential PET-OMat, screening and relaxations of candidate slabs, 5 runs: from 44 s (at most 96 atoms, 1 face) to 2.5 min (at most 96 atoms, 7 faces) on 16 vCPUs (AMD EPYC), summing to 6.9 min.", "r²SCAN relaxation in a fixed cell, 6 runs (spin-polarised, cell with vacuum): from 84 s (40 atoms, 36 k-points, 5 steps) to 9.1 min (60 atoms, 24 k-points, 5 steps) on 16 vCPUs (AMD EPYC), summing to 31 min.", "r²SCAN single point, 7 runs (spin-polarised): from 32 s (20 atoms, 900 k-points) to 9.6 min (80 atoms, 54 k-points, cell with vacuum) on 16 vCPUs (AMD EPYC), summing to 38 min.", "r²SCAN single point, 3 runs (spin-polarised): from 5.0 min (20 atoms, 756 k-points) to 11 min (40 atoms, 378 k-points) on 4 vCPUs (Intel Xeon), summing to 21 min.", "Together these used 22 vCPU-hours.", "These runs were for 6 cuts of its faces together."]}}